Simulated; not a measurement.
{"defect": "a vacancy of Al", "place": "4.2 Å into the Al₀.₂₅Ga₀.₇₅N from interface 1, the Ga face, (0001), of GaN under Al₀.₂₅Ga₀.₇₅N", "stack": "Al₀.₂₅Ga₀.₇₅N on GaN(0001)", "series": ["the Al vacancy in a stack of Al₀.₂₅Ga₀.₇₅N on GaN(0001), by its depth at interface 1, the Ga face, (0001), of GaN under Al₀.₂₅Ga₀.₇₅N"], "model": "The clean cell has 320 atoms and is 12.7 × 11.0 Å in the plane. It repeats 13 Å of GaN and 13 Å of Al₀.₂₅Ga₀.₇₅N, with no vacuum. The cell is a coherent (0001) superlattice of 13 Å of GaN and 13 Å of Al₀.₂₅Ga₀.₇₅N, with GaN's r²SCAN lattice constant in the plane (a = 3.184 Å). The Al₀.₂₅Ga₀.₇₅N is stretched by 0.7%. An alloy is ordered, so that each site's four neighbours have their sublattice's mean composition, and its band edges differ somewhat from a random one's. The stack has no carriers to screen its interfaces' polarisation charges, so each layer has a field, and there is no electron gas. It was built from the ideal lattices, and r²SCAN relaxed its atoms and its period.", "method": "Plane-wave PAW DFT in our DFT code, with waves that fade out about a cutoff of 510 eV and end at 561, the one k-point (¼, ¼, ¼) and 0.01 eV of Gaussian smearing. The meta-GGA r²SCAN and the screened hybrid HSE06 each relaxed all the atoms, at a fixed lattice. The learned potential PET-MAD, which knows no charge, relaxed 78 starts near this site and proposed 32 forms. Rough neutral single points, and then the relaxed states' orbitals, suggested which charges could be stable with the Fermi level between about -0.2 and 3.5 eV on HSE06's scale below. No charge past ±4 was tried, nor past ±2 in a cell that differs from the clean one only by an O atom or an added H. r²SCAN relaxed the likeliest forms, and some that were built by rule, with the charge +4, +3, +2, +1, 0, −1, −2 or −3. In each charge that it held, it also relaxed any new form among the lowest two that another learned potential found from those forms and 32 or more distortions. That search had two rounds, whose starts and forms are counted together, repeats included. The second had more and other distortions, and handed up to twice as many forms to r²SCAN. HSE06 relaxed the lowest of them and further starts, with the charge +4, +3, +2, +1, 0, −1, −2 or −3. Each charge's lowest state was then solved again, in every functional, with a free spin and a search for lower electronic states. A charge counts only if it stays at the defect. Its periodic images are removed by this study's own solution of Komsa and Pasquarello's model, with a Gaussian charge and a fitted dipole between layers of calculated permittivity, lined up at the far atoms. As a check, HSE06 relaxed each state again in a cell of twice the area, without that search. A layer's band edges are calculated apart, in the same functional on a k-mesh, and lined up by the potential at its inner atoms. They are the bulk material's, and lack a thin layer's confinement, though a monolayer's are those of the lone sheet. A crystal's have r²SCAN's shift from spin–orbit coupling, which nothing else has, and a glass's lie in the tails of its bands. No energy has vibrations or temperature.", "known_errors": "Against 10 measured levels of dangling bonds at Si and SiC under SiO₂, HSE06 was 0.58 eV off on average (28% of the gap). That failed our check, as it did no better between like cases than predicting no change. On Si its +1/0 levels were on average 0.31 eV too low (28%), and its 0/−1 levels 0.13 eV too high (12%). On SiC those of a C adatom over a second-layer C, which may not be the measured centre, were 2.01 eV too high (62%). Against 46 measured levels of main-group defects in bulk crystals, placed in the middle of such stacks' channels, HSE06 gave a value for 43, and was 0.13 eV off on average (7% of the gap). That missed our marks, but beat predicting no change between like cases. Against 24 measured levels of transition metals placed likewise, HSE06 was 0.18 eV off on average (13% of the gap). That passed our check. Against 7 measured valence offsets of heterojunctions, HSE06 was 0.12 eV off on average (23% of their size). That missed our marks, but beat predicting no change between like cases. HSE06's isotropic hyperfine couplings were a median of 22% from 9 measured ones. That missed our marks, but beat predicting no change between like cases. A 4×4 k-mesh moved r²SCAN's formation energies of seven defects by up to 0.03 eV (about 1%) in a stack on Si that is 12 Å wide, and a Si vacancy's by 0.18 eV (about 5%) in one of 11 Å. The search for forms had one round unless the method says two, and it can miss a lower one, above all in a glass. After one round, a harder search put some charge over 0.1 eV lower in r²SCAN in 18 of 70 random defects, by 0.55 eV on average (19% of those formation energies) and up to 1.3. After two, a third round did so in 8 of 50 others, by 0.47 eV on average (23% of those formation energies) and up to 1.0. A state with fewer than two unpaired electrons had our DFT code's light search for lower electronic states, and its standard one lowered none of 180 such states. In 139 defects, VASP's r²SCAN levels on the same structures differed by 0.02 eV on average (0.8% of the first layer's HSE06 gap).", "notes": ["In HSE06's charge +4, +3 and +2 a neighbouring N has moved into the vacant site and left its own, which makes another defect. So a level between such a charge and another joins two different defects.", "HSE06's charge +1 has opposed spins, and is a broken-symmetry state."], "conventions": "Edges, levels and orbitals count from each functional's own valence edge of GaN, where that layer comes nearest to the defect. A formation energy has the Fermi level there, and exchanges atoms with fcc Al. A solid element has its r²SCAN structure, a dense k-mesh, and no spin unless it's Cr, Mn, Fe, Co or Ni. A hybrid's energy for a metal is a doubtful zero, as the program often warned there of an unstable state, and its search lowered Co and Ni by 0.1 to 0.3 eV an atom. Atoms keep their numbers in the clean stack. The near atoms' places count from the defect's centre, with z across the layers. Each is at its periodic image nearest that, so a bond may cross the cell's edge. An IAO charge is an atom's charge in our DFT code's intrinsic atomic orbitals. A distortion includes any shift of whole layers against each other, which so small a cell can exaggerate.", "the_site_in_the_clean_stack_in_HSE06": {"atoms": [{"atom": "Al210", "bonds_angstrom": ["N 1.893", "N 1.900", "N 1.900", "N 1.900"], "bond_angles_degrees": [108.4, 108.4, 108.4, 110.5, 110.5, 110.5], "iao_charge": 1.08}], "distances_between_its_neighbours_angstrom": [3.08, 3.08, 3.08, 3.12, 3.12, 3.12]}, "band_edges_eV": {"HSE06": {"GaN": {"valence": 0.0, "conduction": 3.21}, "Al₀.₂₅Ga₀.₇₅N": {"valence": -0.18, "conduction": 3.54}}, "HISS": {"GaN": {"valence": 0.0, "conduction": 4.06}, "Al₀.₂₅Ga₀.₇₅N": {"valence": -0.2, "conduction": 4.4}}, "TASK": {"GaN": {"valence": 0.0, "conduction": 3.11}, "Al₀.₂₅Ga₀.₇₅N": {"valence": -0.18, "conduction": 3.49}}, "r²SCAN": {"GaN": {"valence": 0.0, "conduction": 2.36}, "Al₀.₂₅Ga₀.₇₅N": {"valence": -0.17, "conduction": 2.72}}, "G₀W₀ from HSE06, in the bulk crystal, on HSE06's scale, with no like correction to the defect's levels": {"known_error": "G₀W₀'s edges aren't shown to be better than the hybrids'. It has no vertex terms or vibrations, its gap of Si is 1.41 eV, or 26% over the 1.12 measured at room temperature, and a start from r²SCAN made seven crystals' gaps 6 to 15% narrower.", "GaN": {"valence": -0.8, "conduction": 3.11}, "Al₀.₂₅Ga₀.₇₅N": {"valence": -1.01, "conduction": 3.47}}}, "lowest held charges as the Fermi level rises through the gap of GaN": {"HSE06": ["+4", "+3", "+2", "0", "−1", "−2", "−3"], "HISS": ["+4", "+3", "+1", "0", "−1", "−2", "−3"], "TASK": ["+3", "0", "−1", "−2", "−3"], "r²SCAN": ["+3", "0", "−1", "−2", "−3"]}, "charge_transition_levels": [{"charges": "+4/+3", "eV": {"HSE06": 0.09, "HISS": 0.53, "TASK": -0.45, "r²SCAN": -0.42}, "against GaN": {"in the gap": ["HSE06", "HISS"], "under the valence edge": ["TASK", "r²SCAN"]}, "in_HSE06": {"both_charges_can_be_the_lowest": true, "mass_weighted_distortion_angstrom_root_u": 2.1, "from the edges of GaN, eV": {"over_valence": 0.09, "under_conduction": 3.12}, "from the edges of Al₀.₂₅Ga₀.₇₅N, eV": {"over_valence": 0.27, "under_conduction": 3.45}, "at the fixed atoms of charge +4": {"relaxation_energy_eV": 0.7}, "eV in a cell of twice the area": 0.09}}, {"charges": "+3/+2", "eV": {"HSE06": 0.9, "HISS": 1.54, "TASK": 0.64, "r²SCAN": 0.35}, "against GaN": {"in the gap": ["HSE06", "HISS", "TASK", "r²SCAN"]}, "in_HSE06": {"both_charges_can_be_the_lowest": true, "mass_weighted_distortion_angstrom_root_u": 14.3, "note": "The two charges differ in their bonds, so the distortion and any relaxation energy include that rebonding, which may have a barrier.", "from the edges of GaN, eV": {"over_valence": 0.9, "under_conduction": 2.31}, "from the edges of Al₀.₂₅Ga₀.₇₅N, eV": {"over_valence": 1.07, "under_conduction": 2.64}, "at the fixed atoms of charge +3": {"vertical_level_eV": 2.09, "relaxation_energy_eV": 1.19}, "at the fixed atoms of charge +2": {"vertical_level_eV": -0.22, "relaxation_energy_eV": 1.12}, "eV in a cell of twice the area": 0.84}}, {"charges": "+3/0", "eV": {"HSE06": 0.9, "HISS": 1.15, "TASK": 0.16, "r²SCAN": 0.16}, "against GaN": {"in the gap": ["HSE06", "HISS", "TASK", "r²SCAN"]}}, {"charges": "+2/+1", "eV": {"HSE06": 1.07, "HISS": 0.45, "TASK": -0.23, "r²SCAN": 0.06}, "against GaN": {"in the gap": ["HSE06", "HISS", "r²SCAN"], "under the valence edge": ["TASK"]}, "in_HSE06": {"both_charges_can_be_the_lowest": false, "mass_weighted_distortion_angstrom_root_u": 12.1, "note": "The two charges differ in their bonds, so the distortion and any relaxation energy include that rebonding, which may have a barrier.", "from the edges of GaN, eV": {"over_valence": 1.07, "under_conduction": 2.15}, "from the edges of Al₀.₂₅Ga₀.₇₅N, eV": {"over_valence": 1.24, "under_conduction": 2.47}, "at the fixed atoms of charge +2": {"vertical_level_eV": 2.03, "relaxation_energy_eV": 0.96}, "eV in a cell of twice the area": 1.02}}, {"charges": "+2/0", "eV": {"HSE06": 0.9, "HISS": 0.96, "TASK": -0.08, "r²SCAN": 0.06}, "against GaN": {"in the gap": ["HSE06", "HISS", "r²SCAN"], "under the valence edge": ["TASK"]}, "in_HSE06": {"both_charges_can_be_the_lowest": true, "mass_weighted_distortion_angstrom_root_u": 11.5, "note": "The two charges differ in their bonds, so the distortion and any relaxation energy include that rebonding, which may have a barrier.", "from the edges of GaN, eV": {"over_valence": 0.9, "under_conduction": 2.31}, "from the edges of Al₀.₂₅Ga₀.₇₅N, eV": {"over_valence": 1.08, "under_conduction": 2.64}, "eV in a cell of twice the area": 0.88}}, {"charges": "+1/0", "eV": {"HSE06": 0.74, "HISS": 1.48, "TASK": 0.08, "r²SCAN": 0.06}, "against GaN": {"in the gap": ["HSE06", "HISS", "TASK", "r²SCAN"]}, "in_HSE06": {"both_charges_can_be_the_lowest": false, "mass_weighted_distortion_angstrom_root_u": 1.5, "from the edges of GaN, eV": {"over_valence": 0.74, "under_conduction": 2.47}, "from the edges of Al₀.₂₅Ga₀.₇₅N, eV": {"over_valence": 0.91, "under_conduction": 2.8}, "at the fixed atoms of charge +1": {"vertical_level_eV": 1.09, "relaxation_energy_eV": 0.35}, "at the fixed atoms of charge 0": {"vertical_level_eV": 0.39, "relaxation_energy_eV": 0.35}, "eV in a cell of twice the area": 0.74}}, {"charges": "0/−1", "eV": {"HSE06": 1.44, "HISS": 1.71, "TASK": 0.95, "r²SCAN": 0.99}, "against GaN": {"in the gap": ["HSE06", "HISS", "TASK", "r²SCAN"]}, "in_HSE06": {"both_charges_can_be_the_lowest": true, "mass_weighted_distortion_angstrom_root_u": 2.0, "from the edges of GaN, eV": {"over_valence": 1.44, "under_conduction": 1.77}, "from the edges of Al₀.₂₅Ga₀.₇₅N, eV": {"over_valence": 1.62, "under_conduction": 2.1}, "at the fixed atoms of charge 0": {"vertical_level_eV": 2.04, "relaxation_energy_eV": 0.6}, "at the fixed atoms of charge −1": {"vertical_level_eV": 0.93, "relaxation_energy_eV": 0.51}, "eV in a cell of twice the area": 1.43}}, {"charges": "−1/−2", "eV": {"HSE06": 1.82, "HISS": 2.25, "TASK": 1.34, "r²SCAN": 1.37}, "against GaN": {"in the gap": ["HSE06", "HISS", "TASK", "r²SCAN"]}, "in_HSE06": {"both_charges_can_be_the_lowest": true, "mass_weighted_distortion_angstrom_root_u": 1.5, "from the edges of GaN, eV": {"over_valence": 1.82, "under_conduction": 1.39}, "from the edges of Al₀.₂₅Ga₀.₇₅N, eV": {"over_valence": 1.99, "under_conduction": 1.72}, "at the fixed atoms of charge −1": {"vertical_level_eV": 2.41, "relaxation_energy_eV": 0.59}, "at the fixed atoms of charge −2": {"vertical_level_eV": 1.3, "relaxation_energy_eV": 0.51}, "eV in a cell of twice the area": 1.86}}, {"charges": "−2/−3", "eV": {"HSE06": 2.13, "HISS": 2.61, "TASK": 1.69, "r²SCAN": 1.67}, "against GaN": {"in the gap": ["HSE06", "HISS", "TASK", "r²SCAN"]}, "in_HSE06": {"both_charges_can_be_the_lowest": true, "note": "The two charges differ in their bonds, so the distortion and any relaxation energy include that rebonding, which may have a barrier.", "from the edges of GaN, eV": {"over_valence": 2.13, "under_conduction": 1.08}, "from the edges of Al₀.₂₅Ga₀.₇₅N, eV": {"over_valence": 2.3, "under_conduction": 1.41}, "at the fixed atoms of charge −2": {"vertical_level_eV": 2.91}, "at the fixed atoms of charge −3": {"vertical_level_eV": 1.54, "relaxation_energy_eV": 0.59}, "eV in a cell of twice the area": 2.19}}], "U = E(q+1) + E(q−1) − 2E(q), in eV, by q": {"+3": {"HSE06": 0.81, "HISS": 1.0, "TASK": 1.09, "r²SCAN": 0.77}, "+2": {"HSE06": 0.17, "HISS": -1.09, "TASK": -0.87, "r²SCAN": -0.29}, "+1": {"HSE06": -0.33, "HISS": 1.03, "TASK": 0.31, "r²SCAN": 0.0}, "0": {"HSE06": 0.7, "HISS": 0.23, "TASK": 0.87, "r²SCAN": 0.92}, "−1": {"HSE06": 0.38, "HISS": 0.54, "TASK": 0.39, "r²SCAN": 0.38}, "−2": {"HSE06": 0.31, "HISS": 0.36, "TASK": 0.35, "r²SCAN": 0.3}}, "charge_states": [{"charge": "+4", "formation_energy_eV": {"HSE06": 6.92, "HISS": 6.09, "r²SCAN": 9.3}, "in_HSE06": {"net_spin_moment_mu_B": 1, "atoms": [{"atom": "N226", "bonds_angstrom": {"N202": 1.261, "Ga246": 2.029, "Ga250": 2.14}, "bond_angles_degrees": [107.4, 118.6, 119.1], "iao_charge": -0.36, "iao_charge_in_the_clean_stack": -0.91}, {"atom": "N206", "bonds_angstrom": {"Ga217": 1.917, "Ga215": 1.925, "Ga190": 1.948}, "bond_angles_degrees": [114.0, 114.9, 117.9], "iao_charge": -0.58, "iao_charge_in_the_clean_stack": -0.91}, {"atom": "N198", "bonds_angstrom": {"N202": 1.386, "Ga223": 2.062, "Ga218": 2.073, "Ga182": 2.122}, "bond_angles_degrees": [99.0, 102.0, 102.3, 107.7, 119.5, 123.8], "iao_charge": -0.52, "iao_charge_in_the_clean_stack": -0.91}, {"atom": "N202", "bonds_angstrom": {"N226": 1.261, "N198": 1.386}, "bond_angles_degrees": [120.3], "iao_charge": 0.07, "iao_charge_in_the_clean_stack": -0.91}, {"atom": "Ga186", "bonds_angstrom": {"N162": 1.867, "N173": 1.872, "N166": 1.876}, "bond_angles_degrees": [118.1, 118.8, 121.9], "iao_charge": 0.9, "iao_charge_in_the_clean_stack": 0.85}, {"atom": "Ga214", "bonds_angstrom": {"N194": 1.862, "N208": 1.87, "N230": 1.875}, "bond_angles_degrees": [116.6, 117.2, 119.3], "iao_charge": 0.9, "iao_charge_in_the_clean_stack": 0.85}, {"atom": "Ga221", "bonds_angstrom": {"N193": 1.86, "N199": 1.868, "N237": 1.877}, "bond_angles_degrees": [116.9, 117.5, 119.6], "iao_charge": 0.91, "iao_charge_in_the_clean_stack": 0.85}, {"atom": "Ga254", "bonds_angstrom": {"N270": 1.871, "N231": 1.879, "N233": 1.883}, "bond_angles_degrees": [115.7, 115.8, 120.8], "iao_charge": 0.9, "iao_charge_in_the_clean_stack": 0.85}], "distances_across_the_defect_angstrom": {"N226–N202": 1.26, "N198–N202": 1.39, "N226–N198": 2.3, "N206–N202": 2.89, "N206–N198": 3.33, "N226–N206": 3.34}, "new_bonds_angstrom": {"N198–N202": 1.39, "N202–N226": 1.26}, "broken_bonds_angstrom": {"Ga186–N202": 3.75, "N202–Ga214": 3.12, "N202–Ga221": 3.82, "N226–Ga254": 2.86}, "largest_move_of_a_host_atom_angstrom": {"within 5 Å": 1.97, "beyond": 0.12}, "hirshfeld_spins": {"N206": 0.76}, "hyperfine_couplings_MHz": [{"atom": "Ga217", "isotope": "Ga-69", "isotropic": -114.9, "principal_values": [-117.0, -115.0, -112.7]}, {"atom": "N206", "isotope": "N-14", "isotropic": 33.7, "principal_values": [-5.7, -5.6, 112.3]}, {"atom": "Ga215", "isotope": "Ga-69", "isotropic": -110.1, "principal_values": [-112.3, -110.3, -107.7]}, {"atom": "Ga190", "isotope": "Ga-69", "isotropic": -98.0, "principal_values": [-104.0, -99.5, -90.5]}], "localised_orbitals": [{"eV": 0.7, "spin": "down", "filling": 0.0, "share_on_the_near_atoms": 0.83, "largest_shares": {"N206": 0.65}}, {"eV": 1.52, "spin": "up", "filling": 0.0, "share_on_the_near_atoms": 0.78, "largest_shares": {"N202": 0.27, "N226": 0.18, "Ga214": 0.08, "N198": 0.06}}, {"eV": 1.55, "spin": "down", "filling": 0.0, "share_on_the_near_atoms": 0.76, "largest_shares": {"N202": 0.25, "N226": 0.16, "Ga214": 0.08, "N198": 0.05}}], "included_correction_for_periodic_images_eV": 1.39, "near_atoms_angstrom": {"N202": [0.64, -0.11, 0.2], "N226": [0.46, -0.06, 1.45], "N198": [1.47, 0.8, -0.43], "N206": [-1.84, 1.06, -0.71], "Ga182": [1.55, 0.86, -2.55], "Ga250": [0.04, -1.87, 2.5], "N162": [-0.03, 0.0, -3.19], "Ga223": [1.56, 2.8, 0.07], "Ga190": [-1.64, 0.92, -2.64], "Ga215": [-1.6, 2.83, 0.0], "Ga217": [-3.26, -0.02, 0.0], "Ga246": [1.74, 1.02, 2.59], "Ga218": [3.3, -0.06, 0.06], "Ga254": [-1.85, 1.1, 2.67], "Ga221": [-1.93, -2.94, 0.09], "Ga214": [1.94, -2.94, 0.1], "Ga186": [-0.02, -1.86, -3.05], "N237": [-1.61, -2.71, 1.92], "N233": [-3.18, -0.03, 1.95], "N231": [-1.55, 2.81, 1.95], "N193": [-3.2, -1.83, -0.7], "N230": [1.67, -2.75, 1.95], "N194": [3.21, -1.84, -0.69], "N166": [1.62, -2.76, -3.16], "N173": [-1.65, -2.77, -3.18], "N270": [-1.55, 0.92, 4.51], "N199": [-1.62, -4.64, -0.62], "N208": [1.62, -4.64, -0.61]}}, "change of HSE06's formation energy in a cell of twice the area, eV": 0.1, "higher_forms_without_the_electronic_search": {"r²SCAN": [{"eV_higher": 0.15, "net_spin_moment_mu_B": 1, "new_bonds_angstrom": {"N198–N202": 1.46, "N202–N206": 1.46, "N202–N226": 1.43}, "broken_bonds_angstrom": {"Ga186–N202": 3.95, "N202–Ga214": 3.89, "N202–Ga221": 3.89}}]}}, {"charge": "+3", "formation_energy_eV": {"HSE06": 7.01, "HISS": 6.62, "r²SCAN": 8.88}, "in_HSE06": {"net_spin_moment_mu_B": 0, "atoms": [{"atom": "N226", "bonds_angstrom": {"N202": 1.26, "Ga246": 2.014, "Ga250": 2.102}, "bond_angles_degrees": [108.9, 117.9, 119.0], "iao_charge": -0.36, "iao_charge_in_the_clean_stack": -0.91}, {"atom": "N206", "bonds_angstrom": {"Ga217": 1.851, "Ga215": 1.859, "Ga190": 1.871}, "bond_angles_degrees": [109.9, 110.8, 113.7], "iao_charge": -0.93, "iao_charge_in_the_clean_stack": -0.91}, {"atom": "N198", "bonds_angstrom": {"N202": 1.394, "Ga218": 2.049, "Ga223": 2.058, "Ga182": 2.118}, "bond_angles_degrees": [97.9, 101.3, 103.0, 108.7, 119.3, 124.3], "iao_charge": -0.51, "iao_charge_in_the_clean_stack": -0.91}, {"atom": "N202", "bonds_angstrom": {"N226": 1.26, "N198": 1.394}, "bond_angles_degrees": [119.9], "iao_charge": 0.1, "iao_charge_in_the_clean_stack": -0.91}, {"atom": "Ga186", "bonds_angstrom": {"N162": 1.861, "N173": 1.875, "N166": 1.883}, "bond_angles_degrees": [118.2, 118.9, 120.9], "iao_charge": 0.9, "iao_charge_in_the_clean_stack": 0.85}, {"atom": "Ga214", "bonds_angstrom": {"N194": 1.862, "N208": 1.872, "N230": 1.876}, "bond_angles_degrees": [116.1, 117.1, 119.1], "iao_charge": 0.89, "iao_charge_in_the_clean_stack": 0.85}, {"atom": "Ga221", "bonds_angstrom": {"N193": 1.855, "N199": 1.872, "N237": 1.882}, "bond_angles_degrees": [116.0, 117.7, 119.7], "iao_charge": 0.91, "iao_charge_in_the_clean_stack": 0.85}, {"atom": "Ga254", "bonds_angstrom": {"N231": 1.874, "N233": 1.878, "N270": 1.887}, "bond_angles_degrees": [114.8, 115.1, 121.5], "iao_charge": 0.91, "iao_charge_in_the_clean_stack": 0.85}], "distances_across_the_defect_angstrom": {"N226–N202": 1.26, "N198–N202": 1.39, "N226–N198": 2.3, "N206–N202": 2.77, "N206–N198": 3.21, "N226–N206": 3.22}, "new_bonds_angstrom": {"N198–N202": 1.39, "N202–N226": 1.26}, "broken_bonds_angstrom": {"Ga186–N202": 3.72, "N202–Ga214": 3.05, "N202–Ga221": 3.8, "N226–Ga254": 2.87}, "largest_move_of_a_host_atom_angstrom": {"within 5 Å": 1.95, "beyond": 0.11}, "localised_orbitals": [{"eV": -0.41, "spin": "both", "filling": 1.0, "share_on_the_near_atoms": 0.72, "largest_shares": {"N206": 0.56}}, {"eV": 1.92, "spin": "both", "filling": 0.0, "share_on_the_near_atoms": 0.74, "largest_shares": {"N202": 0.24, "N226": 0.15, "Ga214": 0.1, "Ga221": 0.06}}, {"eV": 2.22, "spin": "both", "filling": 0.0, "share_on_the_near_atoms": 0.67, "largest_shares": {"N202": 0.15, "Ga221": 0.15, "Ga214": 0.08, "N226": 0.08}}], "included_correction_for_periodic_images_eV": 0.75, "near_atoms_angstrom": {"N202": [0.67, -0.16, 0.22], "N226": [0.48, -0.09, 1.46], "N198": [1.49, 0.78, -0.41], "N206": [-1.7, 0.98, -0.65], "Ga182": [1.53, 0.86, -2.53], "Ga250": [0.04, -1.87, 2.49], "Ga190": [-1.65, 0.93, -2.52], "Ga215": [-1.62, 2.73, -0.04], "Ga217": [-3.18, 0.05, -0.03], "Ga223": [1.54, 2.78, 0.06], "N162": [-0.04, 0.01, -3.2], "Ga246": [1.74, 1.02, 2.58], "Ga218": [3.3, -0.05, 0.06], "Ga254": [-1.85, 1.1, 2.64], "Ga221": [-1.93, -2.91, 0.08], "Ga214": [1.93, -2.94, 0.1], "Ga186": [-0.03, -1.85, -3.03], "N237": [-1.61, -2.7, 1.92], "N233": [-3.18, -0.03, 1.95], "N231": [-1.55, 2.81, 1.95], "N193": [-3.21, -1.82, -0.7], "N230": [1.67, -2.76, 1.95], "N194": [3.22, -1.85, -0.68], "N166": [1.62, -2.76, -3.16], "N173": [-1.65, -2.77, -3.18], "N270": [-1.55, 0.92, 4.5], "N199": [-1.62, -4.62, -0.62], "N208": [1.62, -4.64, -0.61]}}, "change of HSE06's formation energy in a cell of twice the area, eV": 0.1, "higher_forms_without_the_electronic_search": {"HSE06": [{"eV_higher": 0.09, "net_spin_moment_mu_B": 0, "new_bonds_angstrom": {"N198–N202": 1.54, "N198–N206": 1.53, "N198–N226": 1.53}, "broken_bonds_angstrom": {"Ga182–N198": 3.72, "N198–Ga218": 3.67, "N198–Ga223": 3.67}}], "r²SCAN": [{"eV_higher": 0.14, "net_spin_moment_mu_B": 0, "new_bonds_angstrom": {"N198–N202": 1.57, "N198–N206": 1.56, "N198–N226": 1.56}, "broken_bonds_angstrom": {"Ga182–N198": 3.67, "N198–Ga218": 3.64, "N198–Ga223": 3.64}}, {"eV_higher": 0.17, "net_spin_moment_mu_B": 0, "new_bonds_angstrom": {"N198–N202": 1.57, "N202–N206": 1.57, "N202–N226": 1.55}, "broken_bonds_angstrom": {"Ga186–N202": 3.67, "N202–Ga214": 3.62, "N202–Ga221": 3.62}}, {"eV_higher": 0.23, "net_spin_moment_mu_B": 0, "new_bonds_angstrom": {"N198–N206": 1.4, "N202–N206": 1.4, "N206–N226": 1.31}, "broken_bonds_angstrom": {"Ga190–N206": 3.74, "N206–Ga215": 3.75, "N206–Ga217": 3.73, "N226–Ga254": 2.73}}, {"eV_higher": 0.29, "net_spin_moment_mu_B": 0, "new_bonds_angstrom": {"N198–N202": 1.4, "N202–N206": 1.4, "N202–N226": 1.31}, "broken_bonds_angstrom": {"Ga186–N202": 3.73, "N202–Ga214": 3.71, "N202–Ga221": 3.71, "N226–Ga250": 2.7}}]}}, {"charge": "+2", "formation_energy_eV": {"HSE06": 7.91, "HISS": 8.15, "r²SCAN": 9.23}, "in_HSE06": {"net_spin_moment_mu_B": 1, "atoms": [{"atom": "N226", "bonds_angstrom": {"N198": 1.413, "Ga250": 2.054, "Ga254": 2.057, "Ga246": 2.267}, "bond_angles_degrees": [98.5, 98.9, 104.2, 113.1, 113.2, 126.0], "iao_charge": -0.53, "iao_charge_in_the_clean_stack": -0.91}, {"atom": "N206", "bonds_angstrom": {"N198": 1.434, "Ga217": 2.057, "Ga190": 2.128, "Ga215": 2.168}, "bond_angles_degrees": [95.9, 102.7, 103.8, 107.6, 122.0, 122.2], "iao_charge": -0.54, "iao_charge_in_the_clean_stack": -0.91}, {"atom": "N198", "bonds_angstrom": {"N226": 1.413, "N206": 1.434, "N202": 1.435}, "bond_angles_degrees": [117.9, 118.0, 119.0], "iao_charge": 0.27, "iao_charge_in_the_clean_stack": -0.91}, {"atom": "N202", "bonds_angstrom": {"N198": 1.435, "Ga221": 2.061, "Ga186": 2.127, "Ga214": 2.158}, "bond_angles_degrees": [95.9, 102.7, 103.5, 108.3, 121.8, 121.8], "iao_charge": -0.54, "iao_charge_in_the_clean_stack": -0.91}, {"atom": "Ga182", "bonds_angstrom": {"N175": 1.94, "N170": 1.94, "N162": 1.95}, "bond_angles_degrees": [107.1, 107.3, 113.4], "iao_charge": 0.68, "iao_charge_in_the_clean_stack": 0.85}, {"atom": "Ga218", "bonds_angstrom": {"N205": 1.946, "N194": 1.959, "N234": 1.969}, "bond_angles_degrees": [103.8, 108.6, 109.4], "iao_charge": 0.65, "iao_charge_in_the_clean_stack": 0.85}, {"atom": "Ga223", "bonds_angstrom": {"N204": 1.944, "N195": 1.961, "N239": 1.968}, "bond_angles_degrees": [103.8, 108.5, 108.7], "iao_charge": 0.65, "iao_charge_in_the_clean_stack": 0.85}], "distances_across_the_defect_angstrom": {"N226–N198": 1.41, "N206–N198": 1.43, "N198–N202": 1.43, "N226–N206": 2.44, "N226–N202": 2.44, "N206–N202": 2.47}, "new_bonds_angstrom": {"N198–N202": 1.43, "N198–N206": 1.43, "N198–N226": 1.41}, "broken_bonds_angstrom": {"Ga182–N198": 3.62, "N198–Ga218": 3.61, "N198–Ga223": 3.63}, "largest_move_of_a_host_atom_angstrom": {"within 5 Å": 2.41, "beyond": 0.06}, "hirshfeld_spins": {"N198": 0.42, "N226": 0.12, "N202": 0.09, "N206": 0.09}, "hyperfine_couplings_MHz": [{"atom": "N198", "isotope": "N-14", "isotropic": 66.0, "principal_values": [34.9, 34.9, 128.1]}, {"atom": "Ga221", "isotope": "Ga-69", "isotropic": 90.8, "principal_values": [78.3, 79.3, 114.6]}, {"atom": "Ga217", "isotope": "Ga-69", "isotropic": 84.8, "principal_values": [72.5, 73.6, 108.3]}, {"atom": "N226", "isotope": "N-14", "isotropic": 6.1, "principal_values": [-0.8, -0.2, 19.2]}], "localised_orbitals": [{"eV": -0.1, "spin": "up", "filling": 1.0, "share_on_the_near_atoms": 0.61, "largest_shares": {"N198": 0.17, "N226": 0.09, "N202": 0.07, "N206": 0.07}}, {"eV": 1.87, "spin": "down", "filling": 0.0, "share_on_the_near_atoms": 0.81, "largest_shares": {"N198": 0.36, "N226": 0.1, "N202": 0.09, "N206": 0.09}}], "included_correction_for_periodic_images_eV": 0.37, "near_atoms_angstrom": {"N198": [-0.42, -0.25, 0.16], "N226": [-0.18, -0.11, 1.55], "N206": [-1.39, 0.62, -0.44], "N202": [-0.16, -1.52, -0.44], "Ga190": [-1.51, 0.87, -2.55], "Ga186": [0.0, -1.76, -2.55], "Ga246": [1.6, 0.93, 2.49], "Ga215": [-1.5, 2.73, 0.05], "Ga214": [1.6, -2.67, 0.04], "N162": [0.1, 0.05, -3.15], "Ga254": [-1.67, 0.9, 2.53], "Ga218": [3.17, 0.1, -0.08], "Ga250": [-0.05, -1.91, 2.53], "Ga182": [1.69, 0.98, -2.51], "Ga223": [1.68, 2.7, -0.08], "Ga217": [-3.25, -0.1, 0.04], "Ga221": [-1.71, -2.8, 0.04], "N194": [3.14, -1.76, -0.68], "N234": [3.14, -0.04, 1.88], "N239": [1.54, 2.74, 1.89], "N195": [0.05, 3.62, -0.67], "N175": [1.6, 2.8, -3.16], "N170": [3.22, -0.01, -3.17], "N205": [4.84, 0.93, -0.62], "N204": [3.22, 3.76, -0.62]}}, "change of HSE06's formation energy in a cell of twice the area, eV": 0.04, "higher_forms_without_the_electronic_search": {"HSE06": [{"eV_higher": 0.3, "net_spin_moment_mu_B": 1, "new_bonds_angstrom": {"N198–N202": 1.38, "N202–N226": 1.27}, "broken_bonds_angstrom": {"Ga186–N202": 3.59, "N202–Ga214": 3.38, "N202–Ga221": 3.64, "N226–Ga250": 2.64}}], "r²SCAN": [{"eV_higher": 0.05, "net_spin_moment_mu_B": 1, "new_bonds_angstrom": {"N198–N202": 1.45, "N202–N206": 1.45, "N202–N226": 1.43}, "broken_bonds_angstrom": {"Ga186–N202": 3.57, "N202–Ga214": 3.57, "N202–Ga221": 3.57}}, {"eV_higher": 0.11, "net_spin_moment_mu_B": 1, "new_bonds_angstrom": {"N198–N202": 1.38, "N202–N226": 1.29}, "broken_bonds_angstrom": {"Ga186–N202": 3.55, "N202–Ga214": 3.32, "N202–Ga221": 3.58, "N226–Ga250": 2.48}}, {"eV_higher": 0.27, "net_spin_moment_mu_B": 1, "new_bonds_angstrom": {"N198–N226": 1.2}, "broken_bonds_angstrom": {"Ga182–N198": 3.67, "N198–Ga218": 3.23, "N198–Ga223": 3.23}}]}}, {"charge": "+1", "formation_energy_eV": {"HSE06": 8.97, "HISS": 8.6, "r²SCAN": 9.29}, "in_HSE06": {"net_spin_moment_mu_B": 0, "atoms": [{"atom": "N226", "bonds_angstrom": {"Ga246": 1.94, "Ga250": 1.94, "Ga254": 1.941}, "bond_angles_degrees": [115.5, 115.5, 115.6], "iao_charge": -0.59, "iao_charge_in_the_clean_stack": -0.91}, {"atom": "N206", "bonds_angstrom": {"Ga217": 1.934, "Ga215": 1.935, "Ga190": 1.946}, "bond_angles_degrees": [114.6, 114.6, 118.2], "iao_charge": -0.58, "iao_charge_in_the_clean_stack": -0.91}, {"atom": "N198", "bonds_angstrom": {"Ga223": 1.934, "Ga218": 1.934, "Ga182": 1.947}, "bond_angles_degrees": [114.6, 114.6, 118.2], "iao_charge": -0.58, "iao_charge_in_the_clean_stack": -0.91}, {"atom": "N202", "bonds_angstrom": {"Ga221": 1.934, "Ga214": 1.935, "Ga186": 1.948}, "bond_angles_degrees": [114.6, 114.6, 118.4], "iao_charge": -0.58, "iao_charge_in_the_clean_stack": -0.91}], "distances_across_the_defect_angstrom": {"N226–N198": 3.55, "N226–N202": 3.55, "N226–N206": 3.56, "N206–N198": 3.65, "N206–N202": 3.65, "N198–N202": 3.65}, "largest_move_of_a_host_atom_angstrom": {"within 5 Å": 0.32, "beyond": 0.03}, "hirshfeld_spins": {"N206": -0.76, "N198": 0.76, "N202": 0.76, "N226": -0.74}, "localised_orbitals": [{"eV": 1.3, "spin": "up", "filling": 0.0, "share_on_the_near_atoms": 0.8, "largest_shares": {"N226": 0.34, "N206": 0.34}}, {"eV": 1.32, "spin": "down", "filling": 0.0, "share_on_the_near_atoms": 0.83, "largest_shares": {"N202": 0.36, "N198": 0.34}}, {"eV": 1.76, "spin": "down", "filling": 0.0, "share_on_the_near_atoms": 0.83, "largest_shares": {"N198": 0.38, "N202": 0.36}}], "included_correction_for_periodic_images_eV": 0.09, "near_atoms_angstrom": {"N226": [0.0, 0.0, 2.17], "N198": [1.82, 1.06, -0.69], "N202": [0.0, -2.11, -0.69], "N206": [-1.82, 1.06, -0.69], "N162": [0.0, 0.0, -3.18], "Ga254": [-1.64, 0.95, 2.58], "Ga186": [0.0, -1.85, -2.62], "Ga182": [1.6, 0.93, -2.62], "Ga250": [0.0, -1.9, 2.59], "Ga246": [1.64, 0.95, 2.59], "Ga190": [-1.6, 0.93, -2.62], "Ga218": [3.24, -0.04, 0.03], "Ga217": [-3.24, -0.04, 0.03], "Ga214": [1.66, -2.79, 0.03], "Ga221": [-1.66, -2.79, 0.03], "Ga215": [-1.59, 2.83, 0.03], "Ga223": [1.59, 2.84, 0.03]}}, "change of HSE06's formation energy in a cell of twice the area, eV": 0.0, "higher_forms_without_the_electronic_search": {"HSE06": [{"eV_higher": 0.06, "net_spin_moment_mu_B": 4}], "r²SCAN": [{"eV_higher": 0.07, "net_spin_moment_mu_B": 4}, {"eV_higher": 0.42, "net_spin_moment_mu_B": 0, "new_bonds_angstrom": {"N202–N206": 1.41, "N206–N226": 1.37}, "broken_bonds_angstrom": {"Ga190–N206": 3.4, "N206–Ga215": 3.43, "N206–Ga217": 3.09}}, {"eV_higher": 0.5, "net_spin_moment_mu_B": 0, "new_bonds_angstrom": {"N198–N202": 1.57, "N202–N206": 1.57, "N202–N226": 1.56}, "broken_bonds_angstrom": {"Ga186–N202": 3.32, "N202–Ga214": 3.33, "N202–Ga221": 3.33}}, {"eV_higher": 0.75, "net_spin_moment_mu_B": 2, "new_bonds_angstrom": {"N198–N202": 1.43, "N198–N226": 1.42}, "broken_bonds_angstrom": {"Ga182–N198": 3.56, "N198–Ga218": 3.39, "N198–Ga223": 3.6}}, {"eV_higher": 0.84, "net_spin_moment_mu_B": 2, "new_bonds_angstrom": {"N202–N206": 1.45, "N206–N226": 1.44}, "broken_bonds_angstrom": {"Ga190–N206": 3.47, "N206–Ga215": 3.49, "N206–Ga217": 2.84}}, {"eV_higher": 1.37, "net_spin_moment_mu_B": 0}]}}, {"charge": "0", "formation_energy_eV": {"HSE06": 9.71, "HISS": 10.08, "r²SCAN": 9.35}, "in_HSE06": {"net_spin_moment_mu_B": 3, "atoms": [{"atom": "N226", "bonds_angstrom": {"Ga246": 1.916, "Ga254": 1.916, "Ga250": 1.916}, "bond_angles_degrees": [114.4, 114.4, 114.4], "iao_charge": -0.68, "iao_charge_in_the_clean_stack": -0.91}, {"atom": "N206", "bonds_angstrom": {"Ga217": 1.914, "Ga215": 1.915, "Ga190": 1.921}, "bond_angles_degrees": [113.6, 113.6, 117.2], "iao_charge": -0.66, "iao_charge_in_the_clean_stack": -0.91}, {"atom": "N198", "bonds_angstrom": {"Ga218": 1.915, "Ga223": 1.916, "Ga182": 1.922}, "bond_angles_degrees": [113.7, 113.7, 117.3], "iao_charge": -0.65, "iao_charge_in_the_clean_stack": -0.91}, {"atom": "N202", "bonds_angstrom": {"Ga214": 1.915, "Ga221": 1.916, "Ga186": 1.922}, "bond_angles_degrees": [113.6, 113.7, 117.3], "iao_charge": -0.65, "iao_charge_in_the_clean_stack": -0.91}], "distances_across_the_defect_angstrom": {"N226–N206": 3.44, "N226–N202": 3.44, "N226–N198": 3.44, "N206–N198": 3.55, "N206–N202": 3.55, "N198–N202": 3.55}, "largest_move_of_a_host_atom_angstrom": {"within 5 Å": 0.26, "beyond": 0.02}, "hirshfeld_spins": {"N198": 0.62, "N202": 0.61, "N206": 0.61, "N226": 0.57}, "hyperfine_couplings_MHz": [{"atom": "N198", "isotope": "N-14", "isotropic": 12.8, "principal_values": [1.9, 1.9, 34.4]}, {"atom": "N202", "isotope": "N-14", "isotropic": 12.7, "principal_values": [2.0, 2.0, 34.2]}, {"atom": "N206", "isotope": "N-14", "isotropic": 12.8, "principal_values": [2.1, 2.1, 34.1]}, {"atom": "N226", "isotope": "N-14", "isotropic": 13.3, "principal_values": [3.3, 3.3, 33.2]}], "localised_orbitals": [{"eV": 0.53, "spin": "down", "filling": 1.0, "share_on_the_near_atoms": 0.78, "largest_shares": {"N226": 0.19, "N206": 0.17, "N202": 0.16, "N198": 0.16}}, {"eV": 1.86, "spin": "down", "filling": 0.0, "share_on_the_near_atoms": 0.83, "largest_shares": {"N206": 0.28, "N198": 0.23, "N202": 0.16, "N226": 0.07}}, {"eV": 1.9, "spin": "down", "filling": 0.0, "share_on_the_near_atoms": 0.82, "largest_shares": {"N202": 0.37, "N226": 0.29}}, {"eV": 1.94, "spin": "down", "filling": 0.0, "share_on_the_near_atoms": 0.82, "largest_shares": {"N198": 0.31, "N206": 0.24, "N226": 0.15}}], "included_correction_for_periodic_images_eV": 0.0, "near_atoms_angstrom": {"N226": [0.0, 0.0, 2.1], "N206": [-1.77, 1.03, -0.67], "N202": [0.0, -2.05, -0.67], "N198": [1.78, 1.03, -0.67], "Ga254": [-1.61, 0.93, 2.56], "Ga250": [0.0, -1.86, 2.56], "Ga186": [0.0, -1.83, -2.58], "Ga190": [-1.59, 0.92, -2.58], "Ga246": [1.61, 0.93, 2.56], "Ga182": [1.59, 0.92, -2.58], "N162": [0.0, 0.0, -3.19], "Ga217": [-3.21, -0.03, 0.02], "Ga221": [-1.63, -2.76, 0.02], "Ga214": [1.64, -2.76, 0.02], "Ga218": [3.21, -0.03, 0.02], "Ga215": [-1.58, 2.8, 0.02], "Ga223": [1.58, 2.8, 0.02]}}, "change of HSE06's formation energy in a cell of twice the area, eV": 0.0, "higher_forms_without_the_electronic_search": {"HSE06": [{"eV_higher": 0.08, "net_spin_moment_mu_B": 1}], "r²SCAN": [{"eV_higher": 0.15, "net_spin_moment_mu_B": 1}, {"eV_higher": 3.69, "net_spin_moment_mu_B": 3, "new_bonds_angstrom": {"N198–N206": 1.45, "N206–N226": 1.44}, "broken_bonds_angstrom": {"Ga190–N206": 3.41, "N206–Ga215": 2.89, "N206–Ga217": 3.39}}]}}, {"charge": "−1", "formation_energy_eV": {"HSE06": 11.15, "HISS": 11.8, "r²SCAN": 10.34}, "in_HSE06": {"net_spin_moment_mu_B": 2, "atoms": [{"atom": "N226", "bonds_angstrom": {"Ga254": 1.92, "Ga250": 1.923, "Ga246": 1.923}, "bond_angles_degrees": [116.4, 116.4, 116.5], "iao_charge": -0.59, "iao_charge_in_the_clean_stack": -0.91}, {"atom": "N206", "bonds_angstrom": {"Ga217": 1.92, "Ga215": 1.923, "Ga190": 1.931}, "bond_angles_degrees": [114.5, 114.6, 119.7], "iao_charge": -0.58, "iao_charge_in_the_clean_stack": -0.91}, {"atom": "N198", "bonds_angstrom": {"Ga223": 1.855, "Ga218": 1.861, "Ga182": 1.869}, "bond_angles_degrees": [110.7, 111.8, 116.1], "iao_charge": -0.9, "iao_charge_in_the_clean_stack": -0.91}, {"atom": "N202", "bonds_angstrom": {"Ga221": 1.853, "Ga214": 1.863, "Ga186": 1.869}, "bond_angles_degrees": [110.6, 111.9, 116.1], "iao_charge": -0.9, "iao_charge_in_the_clean_stack": -0.91}], "distances_across_the_defect_angstrom": {"N226–N202": 3.43, "N226–N198": 3.43, "N198–N202": 3.45, "N206–N202": 3.53, "N206–N198": 3.53, "N226–N206": 3.56}, "largest_move_of_a_host_atom_angstrom": {"within 5 Å": 0.32, "beyond": 0.02}, "hirshfeld_spins": {"N206": 0.74, "N226": 0.72}, "hyperfine_couplings_MHz": [{"atom": "N206", "isotope": "N-14", "isotropic": 18.5, "principal_values": [-0.8, -0.7, 57.0]}, {"atom": "N226", "isotope": "N-14", "isotropic": 18.9, "principal_values": [-0.1, 0.1, 56.7]}, {"atom": "N198", "isotope": "N-14", "isotropic": 4.0, "principal_values": [2.1, 2.4, 7.6]}, {"atom": "N202", "isotope": "N-14", "isotropic": 4.0, "principal_values": [2.1, 2.3, 7.4]}], "localised_orbitals": [{"eV": 0.52, "spin": "down", "filling": 1.0, "share_on_the_near_atoms": 0.73, "largest_shares": {"N202": 0.27, "N198": 0.27, "N226": 0.05, "N206": 0.05}}, {"eV": 0.52, "spin": "up", "filling": 1.0, "share_on_the_near_atoms": 0.71, "largest_shares": {"N198": 0.29, "N202": 0.28}}, {"eV": 0.89, "spin": "up", "filling": 1.0, "share_on_the_near_atoms": 0.77, "largest_shares": {"N198": 0.33, "N202": 0.33}}, {"eV": 1.15, "spin": "down", "filling": 1.0, "share_on_the_near_atoms": 0.79, "largest_shares": {"N198": 0.34, "N202": 0.33}}, {"eV": 2.26, "spin": "down", "filling": 0.0, "share_on_the_near_atoms": 0.81, "largest_shares": {"N226": 0.34, "N206": 0.27, "N198": 0.06, "N202": 0.06}}, {"eV": 2.55, "spin": "down", "filling": 0.0, "share_on_the_near_atoms": 0.82, "largest_shares": {"N206": 0.41, "N226": 0.31}}], "included_correction_for_periodic_images_eV": 0.1, "near_atoms_angstrom": {"N202": [-0.02, -1.98, -0.62], "N198": [1.71, 1.01, -0.62], "N226": [0.0, 0.0, 2.18], "N206": [-1.83, 1.06, -0.69], "Ga186": [0.0, -1.83, -2.48], "Ga182": [1.58, 0.92, -2.48], "Ga214": [1.57, -2.73, -0.01], "Ga218": [3.15, 0.01, -0.01], "Ga250": [0.0, -1.89, 2.54], "Ga246": [1.64, 0.95, 2.54], "Ga190": [-1.57, 0.91, -2.6], "Ga221": [-1.58, -2.76, 0.0], "Ga254": [-1.63, 0.94, 2.57], "N162": [0.0, 0.0, -3.19], "Ga223": [1.61, 2.76, -0.01], "Ga217": [-3.22, -0.06, 0.02], "Ga215": [-1.56, 2.82, 0.02]}}, "change of HSE06's formation energy in a cell of twice the area, eV": -0.01, "higher_forms_without_the_electronic_search": {"r²SCAN": [{"eV_higher": 0.64, "net_spin_moment_mu_B": 0}]}}, {"charge": "−2", "formation_energy_eV": {"HSE06": 12.97, "HISS": 14.05, "r²SCAN": 11.71}, "in_HSE06": {"net_spin_moment_mu_B": 1, "atoms": [{"atom": "N226", "bonds_angstrom": {"Ga254": 1.842, "Ga250": 1.851, "Ga246": 1.851}, "bond_angles_degrees": [115.2, 115.7, 115.8], "iao_charge": -0.92, "iao_charge_in_the_clean_stack": -0.91}, {"atom": "N206", "bonds_angstrom": {"Ga217": 1.92, "Ga215": 1.923, "Ga190": 1.925}, "bond_angles_degrees": [115.3, 115.5, 119.2], "iao_charge": -0.57, "iao_charge_in_the_clean_stack": -0.91}, {"atom": "N198", "bonds_angstrom": {"Ga182": 1.847, "Ga223": 1.848, "Ga218": 1.851}, "bond_angles_degrees": [112.6, 113.8, 116.3], "iao_charge": -0.91, "iao_charge_in_the_clean_stack": -0.91}, {"atom": "N202", "bonds_angstrom": {"Ga221": 1.846, "Ga186": 1.847, "Ga214": 1.853}, "bond_angles_degrees": [112.5, 113.9, 116.1], "iao_charge": -0.91, "iao_charge_in_the_clean_stack": -0.91}], "distances_across_the_defect_angstrom": {"N226–N202": 3.46, "N226–N198": 3.47, "N198–N202": 3.52, "N226–N206": 3.53, "N206–N202": 3.58, "N206–N198": 3.58}, "largest_move_of_a_host_atom_angstrom": {"within 5 Å": 0.33, "beyond": 0.09}, "hirshfeld_spins": {"N206": 0.75}, "hyperfine_couplings_MHz": [{"atom": "N206", "isotope": "N-14", "isotropic": 37.8, "principal_values": [-1.2, -1.1, 115.8]}, {"atom": "Ga190", "isotope": "Ga-69", "isotropic": -103.5, "principal_values": [-109.1, -105.1, -96.2]}, {"atom": "Ga217", "isotope": "Ga-69", "isotropic": -106.7, "principal_values": [-107.9, -107.9, -104.4]}, {"atom": "Ga215", "isotope": "Ga-69", "isotropic": -103.0, "principal_values": [-104.4, -104.1, -100.6]}], "localised_orbitals": [{"eV": 1.38, "spin": "up", "filling": 1.0, "share_on_the_near_atoms": 0.79, "largest_shares": {"N202": 0.34, "N198": 0.32}}, {"eV": 1.41, "spin": "up", "filling": 1.0, "share_on_the_near_atoms": 0.76, "largest_shares": {"N226": 0.43, "N198": 0.13, "N202": 0.11}}, {"eV": 1.45, "spin": "down", "filling": 1.0, "share_on_the_near_atoms": 0.79, "largest_shares": {"N202": 0.35, "N198": 0.32}}, {"eV": 1.48, "spin": "down", "filling": 1.0, "share_on_the_near_atoms": 0.76, "largest_shares": {"N226": 0.44, "N198": 0.14, "N202": 0.1}}, {"eV": 2.77, "spin": "down", "filling": 0.0, "share_on_the_near_atoms": 0.84, "largest_shares": {"N206": 0.68}}], "included_correction_for_periodic_images_eV": 0.38, "near_atoms_angstrom": {"N202": [-0.01, -2.02, -0.66], "N198": [1.75, 1.03, -0.66], "N226": [-0.02, 0.01, 2.15], "N206": [-1.83, 1.06, -0.69], "Ga186": [0.0, -1.84, -2.5], "Ga182": [1.6, 0.92, -2.5], "Ga250": [0.0, -1.8, 2.53], "Ga246": [1.56, 0.91, 2.53], "Ga254": [-1.57, 0.91, 2.57], "Ga214": [1.57, -2.73, 0.0], "Ga218": [3.15, 0.01, 0.0], "Ga190": [-1.57, 0.91, -2.59], "Ga221": [-1.57, -2.76, 0.01], "Ga223": [1.6, 2.75, 0.0], "N162": [0.01, 0.0, -3.2], "Ga217": [-3.21, -0.06, 0.04], "Ga215": [-1.56, 2.82, 0.04]}}, "change of HSE06's formation energy in a cell of twice the area, eV": 0.03, "higher_forms_without_the_electronic_search": {"r²SCAN": [{"eV_higher": 0.04, "net_spin_moment_mu_B": 1}]}}, {"charge": "−3", "formation_energy_eV": {"HSE06": 15.09, "HISS": 16.65, "r²SCAN": 13.38}, "in_HSE06": {"net_spin_moment_mu_B": 0, "atoms": [{"atom": "N226", "bonds_angstrom": {"Ga254": 1.857, "Ga246": 1.857, "Ga250": 1.858, "Al274": 2.252}, "bond_angles_degrees": [89.8, 89.9, 89.9, 119.9, 120.0, 120.1], "iao_charge": -0.94, "iao_charge_in_the_clean_stack": -0.91}, {"atom": "N206", "bonds_angstrom": {"Ga217": 1.844, "Ga215": 1.846, "Ga190": 1.848}, "bond_angles_degrees": [112.8, 112.8, 117.6], "iao_charge": -0.92, "iao_charge_in_the_clean_stack": -0.91}, {"atom": "N198", "bonds_angstrom": {"Ga218": 1.843, "Ga223": 1.846, "Ga182": 1.848}, "bond_angles_degrees": [112.8, 112.8, 117.6], "iao_charge": -0.92, "iao_charge_in_the_clean_stack": -0.91}, {"atom": "N202", "bonds_angstrom": {"Ga214": 1.845, "Ga221": 1.845, "Ga186": 1.849}, "bond_angles_degrees": [112.9, 112.9, 117.4], "iao_charge": -0.92, "iao_charge_in_the_clean_stack": -0.91}], "distances_across_the_defect_angstrom": {"N206–N198": 3.51, "N198–N202": 3.52, "N206–N202": 3.52, "N226–N206": 3.78, "N226–N198": 3.78, "N226–N202": 3.78}, "new_bonds_angstrom": {"N226–Al274": 2.25}, "largest_move_of_a_host_atom_angstrom": {"within 5 Å": 0.65, "beyond": 0.09}, "localised_orbitals": [{"eV": 0.86, "spin": "both", "filling": 1.0, "share_on_the_near_atoms": 0.64, "largest_shares": {"N226": 0.21, "N206": 0.12, "N198": 0.11, "N202": 0.11}}, {"eV": 1.32, "spin": "both", "filling": 1.0, "share_on_the_near_atoms": 0.67, "largest_shares": {"N226": 0.29, "N206": 0.11, "N198": 0.11, "N202": 0.1}}, {"eV": 1.68, "spin": "both", "filling": 1.0, "share_on_the_near_atoms": 0.79, "largest_shares": {"N202": 0.3, "N198": 0.23, "N206": 0.16}}, {"eV": 1.75, "spin": "both", "filling": 1.0, "share_on_the_near_atoms": 0.78, "largest_shares": {"N206": 0.29, "N198": 0.23, "N202": 0.16}}], "included_correction_for_periodic_images_eV": 0.81, "near_atoms_angstrom": {"N206": [-1.76, 1.02, -0.64], "N198": [1.76, 1.02, -0.64], "N202": [0.0, -2.03, -0.64], "N226": [0.0, 0.0, 2.55], "Ga186": [0.0, -1.82, -2.48], "Ga190": [-1.58, 0.91, -2.48], "Ga182": [1.58, 0.91, -2.48], "Ga250": [0.0, -1.86, 2.55], "Ga217": [-3.16, 0.01, 0.0], "Ga254": [-1.61, 0.93, 2.55], "Ga246": [1.61, 0.93, 2.55], "Ga218": [3.16, 0.01, 0.0], "Ga221": [-1.58, -2.74, 0.0], "Ga214": [1.58, -2.74, 0.0], "Ga223": [1.59, 2.74, 0.0], "Ga215": [-1.59, 2.74, 0.0], "N162": [0.0, 0.0, -3.19], "Al274": [0.0, 0.0, 4.8]}}, "change of HSE06's formation energy in a cell of twice the area, eV": 0.09, "higher_forms_without_the_electronic_search": {"r²SCAN": [{"eV_higher": 0.04, "net_spin_moment_mu_B": 0}]}}], "agreement_of_the_functionals": {"formation_energies_of_one_sign": "8 of 8"}, "run_times": ["r²SCAN relaxation in our DFT code, 22 runs (319 to 320 atoms): 90 to 821 s each on 16 vCPUs (AMD EPYC, AMD EPYC 9755, Intel Xeon).", "search of the defect's forms with the learned potential PET-MAD, 2 runs (319 atoms): 595 to 693 s each on 16 vCPUs (AMD EPYC).", "r²SCAN single point with a search for lower states in our DFT code, 9 runs (319 to 320 atoms): 120 to 1,921 s each on 32 vCPUs (AMD EPYC, AMD EPYC 9755, Intel Xeon).", "r²SCAN rough single points on the proposed forms in our DFT code, 6 runs (319 atoms): 213 to 541 s each on 16 vCPUs (AMD EPYC, Intel Xeon).", "r²SCAN relaxation in our DFT code, 28 runs (319 atoms): 187 to 2,713 s each on 32 vCPUs (AMD EPYC, AMD EPYC 9755, Intel Xeon).", "relaxations with a learned potential, and not DFT, 16 runs (319 atoms): 9 to 22 s each on one shared H100.", "HSE06 relaxation in our DFT code, 14 runs (319 to 320 atoms): 226 to 1,452 s each on 32 vCPUs (AMD EPYC, AMD EPYC 9755, Intel Xeon).", "HSE06 single point with a search for lower states in our DFT code (320 atoms): 52 s on one H200.", "HSE06 single point with a search for lower states in our DFT code, 20 runs (319 atoms): 54 to 404 s each on one H100.", "HISS single point with a search for lower states in our DFT code, 8 runs (319 atoms): 68 to 213 s each on one H100.", "HISS single point with a search for lower states in our DFT code (320 atoms): 78 s on one H200.", "TASK single point with a search for lower states in our DFT code, 8 runs (319 atoms): 16 to 44 s each on one H100.", "TASK single point with a search for lower states in our DFT code (320 atoms): 158 s on 32 vCPUs (AMD EPYC).", "HSE06 relaxation in our DFT code (640 atoms): 900 s on 60 vCPUs (AMD EPYC).", "HSE06 relaxation in our DFT code, 8 runs (639 atoms): 69 to 158 s each on one H100."]}